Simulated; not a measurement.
{"formula": "Pb2ZrTiO6", "space_group": "R3m", "property": "a dopant's or impurity's charge states, levels and formation energy", "of": {"defect": "Al on Pb's site", "site": ["Pb", "3a", 0, 0, 0]}, "series": ["Guests on Pb's site in Pb2ZrTiO6 (R3m)", "Al on Pb's site in different crystals"], "results": {"r²SCAN": {"method": {"name": "r²SCAN supercell at one k-point, searched from several starting structures in PBEsol, corrected for its size, and set against HSE06's band edges, with the energies of the states that are stable or nearly so from a larger supercell of 130 atoms", "program": "VASP 6.6.1 for the supercells and the alignment of the band edges, and our DFT code for the host's permittivities, gap in HSE06 and competing phases, with our own scripts for the search, the relaxations and the size correction", "known_error": "As it's run here, 23 levels of single acceptors were 0.20 eV from measured ones on average, or 48% of their mean depth, and mostly too deep. It gave no value for 1 more, which may be the harder ones. The tests of the method as it's run here weren't blind: the calculation, and our rules for which values count, were refined after results on those cases had been seen, though nothing was fitted to them. With earlier builds and no larger supercell, a blind test missed our pass mark on 15 acceptors, whose depths were 0.20 eV from measured ones on average (75% of the mean depth), and mostly too large. Formation energies were checked only for 8 interstitial 3d metals in Si, and were 0.43 eV (16%) from measured ones on average, and mostly too low.", "formation_energies": "They are VASP's, all lowered by 0.04 eV, which is our DFT code's difference from it on single points at a charge of +1, each with its own elements. That is because VASP's PAW files here are lighter."}, "values": {"host_band_gap_in_HSE06_eV": 3.88, "stable_charges": [1, 0], "further_charges_may_be_stable": true, "transition_levels": [{"charges": "+1/0", "rests_on": "the carrier's orbital in the distorted cell without it, which avoids self-interaction", "above_valence_band_eV": 3.17, "below_conduction_band_eV": 0.7, "kind": "electron localised at the defect"}], "formation_energy_with_fermi_level_at_valence_band_top_eV": {"+1": 0.31, "0": 3.48, "-1": 7.6}, "formation_energy_with_fermi_level_in_mid_gap_eV": 2.25, "growth_for_these_energies": {"favours_the_defect": "most", "chemical_potentials_from_elements_at_0_K_eV": {"Al": -4.53, "Pb": 0.0}, "in_equilibrium_with": ["the phases into which the crystal would decompose, in its place", "elemental Pb", "solid PbO from the Materials Project", "solid Al₂O₃ from the Materials Project"]}, "unpaired_electrons": {"+1": 0, "0": 1}}, "bader_charges": {"method": "Bader's partition of r²SCAN's density in our DFT code, on VASP's structures and spins, in units of e. They are usually much smaller than formal charges.", "by_the_cell's_charge": {"+1": {"guest": 2.55, "atom_that_it_replaces": 1.39, "nearest_neighbours": [{"element": "O", "count": 4, "mean_charge": -1.48, "in_the_perfect_crystal": -1.3}]}}}, "second_code": {"method": "Our DFT code repeated the stable states in r²SCAN as single points on VASP's structures and spins, with its own PAW files and its own energies of the elements. It then searched each for a lower electronic state, with the spin free and the atoms held. The structures, the band edges, any change in a larger supercell and any hydrogen-like estimate are taken from the first calculation, so those aren't checked. For a localised carrier only the closed shell at its structure was repeated, since its energy is taken from that.", "levels_above_valence_band": {"(+1/0)": {"VASP_eV": 3.17, "dft_eV": 3.2, "difference_as_percent_of_the_gap": 0.6}}, "formation_energy_from_the_elements_in_mid_gap": {"VASP_eV": -2.25, "dft_eV": -2.28, "difference_as_percent": -1.6}, "search_by_charge": {"+1": "It found no state more than 0.05 eV lower."}}}, "HSE06": {"method": {"name": "HSE06 supercell at one k-point, with the atoms relaxed from where r²SCAN left them after a search in PBEsol, and corrected for its size, with r²SCAN's changes of energy in a larger supercell of 130 atoms", "program": "Our DFT code, after the semilocal runs in VASP 6.6.1, with our own scripts for the search, the relaxations and the size correction", "known_error": "As it's run here, 22 levels of single acceptors were 0.12 eV from measured ones on average, or 29% of their mean depth. It gave no value for 2 more, which may be the harder ones. The tests of the method as it's run here weren't blind: the calculation, and our rules for which values count, were refined after results on those cases had been seen, though nothing was fitted to them."}, "values": {"host_band_gap_eV": 3.92, "stable_charges": [1, 0], "further_charges_may_be_stable": true, "transition_levels": [{"charges": "+1/0", "above_valence_band_eV": 3.08, "below_conduction_band_eV": 0.84}]}}, "DD-RSH-CAM": {"method": {"name": "DD-RSH-CAM supercell at one k-point, with the atoms relaxed from where r²SCAN left them after a search in PBEsol, and corrected for its size, with r²SCAN's changes of energy in a larger supercell of 130 atoms", "program": "Our DFT code, after the semilocal runs in VASP 6.6.1, with our own scripts for the search, the relaxations and the size correction", "known_error": "As it's run here, 20 levels of single acceptors were 0.53 eV from measured ones on average, or 122% of their mean depth, and mostly too deep. We count that as a miss. It gave no value for 4 more, which may be the harder ones. The tests of the method as it's run here weren't blind: the calculation, and our rules for which values count, were refined after results on those cases had been seen, though nothing was fitted to them."}, "values": {"host_band_gap_eV": 4.42, "stable_charges": [1, 0], "further_charges_may_be_stable": true, "transition_levels": [{"charges": "+1/0", "above_valence_band_eV": 3.11, "below_conduction_band_eV": 1.3}]}}}, "agreement": "The functionals r²SCAN, HSE06 and DD-RSH-CAM agree that this defect can turn positive (a donor level), and that it is stable at a charge of +1 and 0. A level counts here however deep it is, and needn't dope the crystal. Further charges may be stable in each. The one level that can be compared is (+1/0): r²SCAN, HSE06 and DD-RSH-CAM put it 82%, 79% and 70% of the way up their gaps, and differ by 12% of the gap. These results aren't independent: the hybrids start from r²SCAN's structures and spins, or from each other's, and try no other charge, and r²SCAN takes HSE06's band edges.", "formation_energy_from_the_elements_in_mid_gap": {"about": "The guest comes from its element at 0 K, and any atom that it replaces returns to its own, so no compound limits their chemical potentials. The Fermi level is in the middle of HSE06's gap, and each method has its own lowest charge there. The elements have r²SCAN's structures and magnetic orders in each method, but for weak moments and moves worth under 0.05 eV, and any change that r²SCAN found in a larger supercell is added in each. Unless it's noted otherwise, the r²SCAN and rev-vdW-DF2 values are VASP's, shifted by our DFT code's difference from it on single points in r²SCAN. The HSE06 value comes from the same code and supercells as its levels, with no dispersion forces. The rev-vdW-DF2 value comes from single points in VASP on r²SCAN's structures and spins, at each charge within 0.5 eV of the lowest in r²SCAN. HSE06's and rev-vdW-DF2's formation energies haven't been checked against measurements.", "r²SCAN": {"program": "VASP, shifted towards our DFT code", "charge": 1, "energy_eV": -2.28}, "HSE06": {"program": "our DFT code", "charge": 1, "energy_eV": -2.64, "by_charge_with_fermi_level_at_valence_band_top_eV": {"+1": -4.6, "0": -1.52}}, "rev-vdW-DF2": {"program": "VASP, shifted towards our DFT code", "charge": 1, "energy_eV": -1.96}, "agreement": {"on_the_sign": "they agree", "spread_eV": 0.68, "spread_as_percent_of_the_mean_size": 30}}, "explaining_quantities": {"about": "These are for the first supercell, and the charges that came out stable, except those whose energy is only an estimate. Each functional relaxes from the last one's structure, and stops once it's predicted to gain under 8 meV more (16 in r²SCAN, after its first step), so distances may be a few hundredths of an Å off its own minimum, or still the last one's. One k-point can split bonds that should be equal, by as much as 6% for a soft centre in a narrow gap, and so a splitting of that size doesn't show a real distortion. A guest's move off its site may be false too. Orbitals are Kohn–Sham ones at the supercell's one k-point, which misses the band edges, and count from that functional's own valence-band top with no correction for the cell's charge, so they aren't transition levels. The nearest atoms needn't all be bonded.", "host_band_edges_on_r²SCAN's_structure_with_the_mean_potentials_aligned": {"r²SCAN": {"valence_band_top_eV": 0.0, "conduction_band_bottom_eV": 2.99}, "HSE06": {"valence_band_top_eV": -0.43, "conduction_band_bottom_eV": 3.45}}, "host_static_permittivity_in_r²SCAN_principal_values": [30.0, 177.4, 177.4], "r²SCAN": {"moments_and_shares": "within VASP's atomic spheres", "nearest_atoms_of_the_replaced_atom_Å": {"O": [2.47, 2.47, 2.47, 2.91, 2.91, 2.91, 2.92, 2.92, 2.93]}, "by_charge": {"+1": {"nearest_atoms_Å": {"O": [1.81, 1.81, 1.82, 1.82], "Ti": [2.96, 3.02], "Pb": [2.97], "Zr": [2.99, 3.0]}, "guest_off_its_site_Å": 1.46, "largest_move_of_a_host_atom_Å": 0.38, "the_cell's_moment_μB": 0, "highest_filled_orbital": {"eV": -0.27, "percent_on_the_guest": 0}, "lowest_empty_orbital": {"eV": 3.08, "percent_on_the_guest": 0}}, "0": {"nearest_atoms_Å": {"O": [1.81, 1.81, 1.82, 1.82], "Ti": [2.94, 3.0], "Pb": [2.98], "Zr": [2.99, 3.0]}, "guest_off_its_site_Å": 1.42, "largest_move_of_a_host_atom_Å": 0.41, "percent_of_the_trapped_carrier_on_the_guest": 1}}}, "HSE06": {"moments_and_shares": "Hirshfeld's and Voronoi's, in our DFT code", "nearest_atoms_of_the_replaced_atom_Å": {"O": [2.42, 2.43, 2.43, 2.92, 2.92, 2.92, 2.93, 2.93, 2.93]}, "by_charge": {"+1": {"nearest_atoms_Å": {"O": [1.8, 1.81, 1.82, 1.82], "Pb": [2.96], "Ti": [2.97, 3.03], "Zr": [2.99, 2.99]}, "guest_off_its_site_Å": 1.48, "largest_move_of_a_host_atom_Å": 0.38, "the_cell's_moment_μB": 0, "highest_filled_orbital": {"eV": -0.28, "percent_on_the_guest": 0}, "lowest_empty_orbital": {"eV": 4.07, "percent_on_the_guest": 0}}, "0": {"nearest_atoms_Å": {"O": [1.8, 1.81, 1.81, 1.82], "Ti": [2.95, 3.01], "Pb": [2.96], "Zr": [2.99, 2.99]}, "guest_off_its_site_Å": 1.44, "largest_move_of_a_host_atom_Å": 0.4, "the_cell's_moment_μB": 1, "moment_on_the_guest_μB": 0.01, "highest_filled_orbital": {"eV": 2.19, "percent_on_the_guest": 1}, "lowest_empty_orbital": {"eV": 4.08, "percent_on_the_guest": 0}}}}, "DD-RSH-CAM": {"moments_and_shares": "Hirshfeld's and Voronoi's, in our DFT code", "nearest_atoms_of_the_replaced_atom_Å": {"O": [2.4, 2.41, 2.41, 2.93, 2.93, 2.93, 2.94, 2.94, 2.94]}, "by_charge": {"+1": {"nearest_atoms_Å": {"O": [1.8, 1.8, 1.81, 1.82], "Ti": [2.95, 3.03], "Pb": [2.95], "Zr": [2.99, 2.99]}, "guest_off_its_site_Å": 1.51, "largest_move_of_a_host_atom_Å": 0.39, "the_cell's_moment_μB": 0, "highest_filled_orbital": {"eV": -0.26, "percent_on_the_guest": 0}, "lowest_empty_orbital": {"eV": 4.73, "percent_on_the_guest": 1}}, "0": {"nearest_atoms_Å": {"O": [1.8, 1.8, 1.8, 1.81], "Ti": [2.92, 3.0], "Pb": [2.95], "Zr": [2.98, 2.99]}, "guest_off_its_site_Å": 1.47, "largest_move_of_a_host_atom_Å": 0.39, "the_cell's_moment_μB": 1, "moment_on_the_guest_μB": 0.01, "highest_filled_orbital": {"eV": 1.44, "percent_on_the_guest": 1}, "lowest_empty_orbital": {"eV": 4.74, "percent_on_the_guest": 0}}}}}, "structure": {"host": {"relaxed_in": "r²SCAN", "relaxed_by": "our DFT code", "cell": {"a": 5.734, "c": 14.243}, "sites": [["Pb", "3a", 0, 0, 0], ["Pb", "3a", 0, 0, 0.4975], ["Zr", "3a", 0, 0, 0.7297], ["Ti", "3a", 0, 0, 0.2297], ["O", "9b", 0.1667, 0.8333, 0.2936], ["O", "9b", 0.1768, 0.8232, 0.7988]], "starting_structure": "a calculated one from the Materials Project"}, "defect_in_r²SCAN": {"supercell_vectors_Å": [[5.734, -6.621, -4.748], [-2.867, 8.276, -4.748], [5.734, 6.621, 4.748]], "the_16_nearest_atoms_from_the_guest_by_charge_Å": {"+1": [["O", 1.38, 0.64, -0.98], ["O", 0.11, 1.39, 1.16], ["O", 0.1, -1.52, -0.98], ["O", -1.06, -0.82, 1.23], ["Ti", 1.79, -1.02, -2.13], ["Pb", 2.04, -1.11, 1.85], ["Zr", -1.23, -2.7, 0.36], ["Zr", 1.79, 2.38, 0.34], ["Ti", -1.17, 0.7, 2.7], ["O", -2.66, 1.39, 1.58], ["O", -2.72, -1.89, -1.02], ["O", 0.29, -0.27, -3.44], ["O", 0.33, 3.31, -1.07], ["O", 3.03, -1.79, -1.0], ["O", 0.32, -0.07, 3.67], ["O", 0.36, -3.5, 1.37]], "0": [["O", 0.13, 1.37, 1.17], ["O", -1.06, -0.84, 1.22], ["O", 1.38, 0.68, -0.97], ["O", 0.07, -1.52, -0.99], ["Ti", 1.78, -1.04, -2.1], ["Pb", 2.09, -1.12, 1.8], ["Zr", 1.8, 2.37, 0.33], ["Zr", -1.19, -2.73, 0.34], ["Ti", -1.14, 0.67, 2.7], ["O", -2.64, 1.37, 1.54], ["O", 0.34, -0.26, -3.46], ["O", -2.72, -1.94, -1.02], ["O", 0.36, 3.3, -1.11], ["O", 0.35, -0.1, 3.62], ["O", 3.09, -1.89, -1.04], ["O", 0.41, -3.52, 1.32]]}}}, "notes": {"on all the methods": ["Charges from +1 to −1 were calculated, in a supercell of 60 atoms whose images lie 10.0 Å apart. There, at one mean-value k-point, away from Γ, VASP relaxed 69 defect structures with PBEsol, and then, with r²SCAN, the best at each charge that the defect held. A relaxation stops, often at its first step in the second functional, once it is predicted to gain under 4 meV more in the first or 8 meV in the second (16 after its first step), and that gain is counted. One that runs out of steps may have up to 50 meV left. The size correction (after Kumagai and Oba) uses a static permittivity of 30 to 177 by axis. Of the structures in PBEsol, 36 began from random distortions on the reported site, at charges of +1, 0 and −1, and seven of these came to no usable end. Where PBEsol left other forms near the best there, the lowest few were relaxed in r²SCAN too. Last, four in PBEsol began from the best structure of a nearby charge. That stage, with its finds carried to nearby charges, lowered the first supercell's own state by 0.09 eV at −1. Each of two sites of Pb had its own search through the charges. The numbers here are for the site Pb1, on which the defect costs least in r²SCAN, to within 0.05 eV, at a charge of 0.", "At a charge of +1 at least one starting structure didn't settle, or moved atoms too far out for this cell, and is left out.", "The levels on the other site are only for information, and are from r²SCAN's energies in the first supercell, counted from HSE06's valence-band top. On Pb2 it costs 0.06 eV less in mid-gap, and has (+1/0) at 3.40 eV.", "Only the nearest neighbours are listed, so longer bonds may be left out.", "An element's sites are numbered in the order in which the structure lists them.", "Every value leaves out spin–orbit coupling, which in r²SCAN narrows the host's gap by 0.03 eV (1%).", "The host was relaxed with its symmetry kept. On a coarser k-mesh that both codes took, VASP's gap with the supercell's PAW files differs from our DFT code's in HSE06 by −0.056 eV (−1.4%), and in DD-RSH-CAM by +0.013 eV (+0.3%). The conduction-band bottom is set by our DFT code's gap, so depths below it from VASP's cells would change by as much against VASP's own.", "DD-RSH-CAM's share of exact exchange comes from the electronic permittivity in r²SCAN, and wasn't made self-consistent. Fitted to the screening in the random-phase approximation on r²SCAN's bands, its inverse range is 1.40 Å⁻¹.", "The search can still miss a lower structure. In 91 settled defects of a random sample, twelve further random starting structures at each charge that they held lowered the least energy at some Fermi level by over 0.1 eV in 11, in r²SCAN's first supercell. The median of those falls was 0.4 eV (17% of the gap), and the largest 1.9 eV. Counting unstable charges too, 27 of 424 states fell by over 0.1 eV. This record's values include no such further random structures.", "At a charge of −1, the stage with random starts replaced the search's earlier state, for a gain of under 0.5 eV. That earlier state didn't go on to any larger supercell or hybrid, where it could be the lower. ", "To scale any error here, 0.1 eV is 2.6% of this crystal's gap in HSE06. The tests and other runs of ours that the methods' notes cite mostly used earlier builds of the programs."], "on r²SCAN": ["Aligned by the mean electrostatic potential, HSE06's valence-band top lies 0.43 eV below r²SCAN's, and its conduction-band bottom 0.46 eV above r²SCAN's, whose gap is 2.99 eV with the supercell's settings. Unless it is said below, a deep level stays put while those edges move, so its depth changes by that edge's shift.", "With r²SCAN, VASP also relaxed the states that are stable or nearly so in a larger supercell, of 130 atoms whose images lie 12.8 Å apart, and corrected them likewise. That changed their energies by +0.05 eV at +1, −0.01 eV at 0 with the electron trapped and +0.01 eV at −1. The results include those changes, while the structures are the first cell's. Any other charge takes the change of the nearest one that was repeated without a trapped carrier. Counting from the valence-band top, the first cell alone gave (+1/0) at 3.23 eV.", "At the level (+1/0) the electron is localised on a single Ti (one with 6 O neighbours). Its energy is taken from the orbital that it fills, in the distorted cell with that orbital empty, since r²SCAN would spread it out, and moves with the conduction-band bottom from r²SCAN to HSE06. It isn't known whether the defect can turn negative, since no starting structure put a second electron into the first one's distortion.", "At a charge of +1, it has 4 O at 1.81 Å, where Pb had 9 O at 2.44 to 2.92 Å (of which 5 O are now 3.39 to 4.33 Å away), and lies 1.5 Å off the site. At a charge of 0 the defect has the localised electron. 86% of its orbital is on one Ti. The Ti's 6 bonds to O, of 1.84 to 2.14 Å, change by between −0.01 and +0.15 Å.", "At a charge of −1 it or the atoms near it can rearrange, but the best such structure that was found misses being stable by 0.24 eV where it comes nearest: it has 3 O at 1.86 to 2.01 Å, where Pb had 9 O at 2.44 to 2.92 Å (of which 6 O are now 3.18 to 3.37 Å away), and lies 0.8 Å off the site.", "These energies put the crystal 31 meV per atom above its competing phases of other formulas, so it is taken as level with them, which narrows the chemical potentials' range or fixes them.", "These further numbers aren't settled. The distortion that traps the electron costs 0.84 eV, so that its light would peak at 2.33 eV.", "By this method an electron also traps itself in the perfect crystal, by 0.39 eV, so no more than the rest of its depth binds it to the defect.", "O₂ is taken as no richer than at 1000 K and 1 bar, and all else is at 0 K.", "In such a compound of Pb and Ti, HSE06's gap may be too wide as well as too narrow, and the levels' depths err with it. The edges' error also passes into the formation energies of charged states, and of those with a shallow or localised carrier.", "The chemical potentials rest on energies at 0 K in r²SCAN, by our DFT code, of the elements, the host and any competing phases, each relaxed within its symmetry and searched for lower magnetic states in small cells. Those phases were picked from lists of known and predicted crystals by earlier calculations and learned potentials' estimates, so one may have been missed. Unmeasured cells that seem to be only the host with a little of the guest weren't counted."], "on HSE06": ["Our DFT code then relaxed the perfect cell and four of the defect's structures in HSE06, on the same lattice. The perfect cell's atoms moved by up to 0.04 Å, which gained 0.07 eV, and the defect's structures were given the same moves beforehand. The valence-band top and the gap of 3.92 eV are HSE06's by our DFT code for the crystal's own cell, whose atoms were relaxed likewise, but on a k-mesh and with its symmetry kept. That widened the gap by 0.04 eV.", "At each structure's end our DFT code searched for a lower electronic state, with the net spin free. The atoms were held in that search, so it can miss a state that is lower only once they have moved. For the states that count it found none more than 0.03 eV lower.", "With r²SCAN, VASP also relaxed the states that are stable or nearly so in a larger supercell, of 130 atoms whose images lie 12.8 Å apart, and corrected them likewise. That changed their energies by +0.05 eV at +1, −0.01 eV at 0 and +0.01 eV at −1. HSE06 wasn't run in that cell, and its energies at those charges are given the same changes. Any other charge takes the change of the nearest one that was repeated without a trapped carrier. Where its own electron is spread and not trapped, that state takes the change of the one without it.", "As the Fermi level rises through the gap, the defect's charge goes from +1 to 0. (+1/0) lies 3.08 eV above the valence-band top and 0.84 eV below the conduction-band bottom. No negative state was found to be stable in the gap (but no starting structure put a second electron into the first one's distortion).", "Counting from the valence-band top, the study from r²SCAN's energies, in HSE06's gap of 3.88 eV on r²SCAN's structure, has (+1/0) at 3.17 eV. That study's energy at a charge of 0 isn't plain r²SCAN's, whose self-interaction tends to spread a carrier. The trapped electron's energy is taken from its orbital, as calculated in the same structure without that carrier.", "At a charge of 0, with one unpaired electron and 83% of the atoms' spin on one Ti, it has 4 O at 1.81 Å, where Pb had 3 O at 2.40 Å (of which 1 O is now 3.34 Å away), and lies 1.4 Å off the site. At a charge of +1, it has 4 O at 1.81 Å, where Pb had 3 O at 2.40 Å (of which 1 O is now 3.39 Å away), and lies 1.5 Å off the site.", "At a charge of −1 it can rearrange, but the best such structure that was found misses being stable by 0.47 eV where it comes nearest: it has 3 O at 1.88 to 2.00 Å, where Pb had 3 O at 2.40 Å, and lies 0.8 Å off the site.", "The defect's own relaxation in HSE06 gained 0.06 eV at +1, 0.07 eV at 0 and 0.06 eV at −1. With self-interaction taken out, the study in r²SCAN traps an electron 0.70 eV from the conduction-band bottom, at a charge of 0. Methods can differ by half an eV or more on such a carrier, even on one structure.", "In such a compound of Pb and Ti, HSE06's gap may be too wide as well as too narrow, and the levels' depths err with it."], "on DD-RSH-CAM": ["Our DFT code then relaxed the perfect cell and four of the defect's structures in DD-RSH-CAM, on the same lattice. The perfect cell's atoms moved by up to 0.06 Å, which gained 0.17 eV, and the defect's structures were given the same moves beforehand. The valence-band top and the gap of 4.42 eV are DD-RSH-CAM's by our DFT code for the crystal's own cell, whose atoms were relaxed likewise, but on a k-mesh and with its symmetry kept. That widened the gap by 0.05 eV. DD-RSH-CAM's share of exact exchange falls from 100% at short range to 16% at long range, which is the inverse of the crystal's electronic permittivity, and is half way between at 0.3 Å. Where a band edge is made of d levels whose shell isn't full, DD-RSH-CAM's gap can be far too wide: by 1 to 3 eV in the monoxides from MnO to NiO (Liu et al., 2020, J. Phys.: Condens. Matter 32, 015502). In our tests it is 0.7 eV too wide in TiO₂, whose shell is empty, and in LiCoO₂, whose cobalt has no moment, it is 6.5 eV where HSE06 gives 4.2.", "At each structure's end our DFT code searched for a lower electronic state, with the net spin free. The atoms were held in that search, so it can miss a state that is lower only once they have moved. For the states that count it found none more than 0.03 eV lower.", "With r²SCAN, VASP also relaxed the states that are stable or nearly so in a larger supercell, of 130 atoms whose images lie 12.8 Å apart, and corrected them likewise. That changed their energies by +0.05 eV at +1, −0.01 eV at 0 and +0.01 eV at −1. DD-RSH-CAM wasn't run in that cell, and its energies at those charges are given the same changes. Any other charge takes the change of the nearest one that was repeated without a trapped carrier. Where its own electron is spread and not trapped, that state takes the change of the one without it.", "As the Fermi level rises through the gap, the defect's charge goes from +1 to 0. (+1/0) lies 3.11 eV above the valence-band top and 1.30 eV below the conduction-band bottom. No negative state was found to be stable in the gap (but no starting structure put a second electron into the first one's distortion).", "Counting from the valence-band top, the study from r²SCAN's energies, in HSE06's gap of 3.9 eV, has (+1/0) at 3.17 eV. That puts (+1/0) 0.70 eV below HSE06's conduction-band bottom. That study's energy at a charge of 0 isn't plain r²SCAN's, whose self-interaction tends to spread a carrier. The trapped electron's energy is taken from its orbital, as calculated in the same structure without that carrier.", "At a charge of 0, with one unpaired electron and 85% of the atoms' spin on one Ti, it has 4 O at 1.80 Å, where Pb had 3 O at 2.38 Å (of which 1 O is now 3.36 Å away), and lies 1.5 Å off the site. At a charge of +1, it has 4 O at 1.80 Å, where Pb had 3 O at 2.38 Å (of which 1 O is now 3.41 Å away), and lies 1.5 Å off the site.", "At a charge of −1 it can rearrange, but the best such structure that was found misses being stable by 0.59 eV where it comes nearest: it has 3 O at 1.85 to 1.98 Å, where Pb had 3 O at 2.38 Å, and lies 0.8 Å off the site.", "The defect's own relaxation in DD-RSH-CAM gained 0.13 eV at +1, 0.17 eV at 0 and 0.12 eV at −1. With self-interaction taken out, the study in r²SCAN traps an electron 0.70 eV from the conduction-band bottom, at a charge of 0. Methods can differ by half an eV or more on such a carrier, even on one structure."]}, "run_times": ["HSE06 single point, with a search for lower states, in our DFT code (60 atoms): 20 s on one H200.", "HSE06 relaxation, with a search for lower states, in our DFT code (60 atoms): 18 s on one H200.", "HSE06 band edges of the host in our DFT code (10 atoms): 26 s on 16 vCPUs (AMD EPYC).", "HSE06 relaxation of the host's own cell in our DFT code (10 atoms): 149 s on 8 vCPUs (Intel Xeon).", "HSE06 band edges of the host in our DFT code (10 atoms): 80 s on 8 vCPUs (Intel Xeon).", "HSE06 relaxation, with a search for lower states, in our DFT code, 4 runs (60 atoms): 532 to 1,396 s each on 8 vCPUs (AMD EPYC, Intel Xeon).", "DD-RSH-CAM single point, with a search for lower states, in our DFT code (60 atoms): 26 s on one H200.", "DD-RSH-CAM relaxation, with a search for lower states, in our DFT code (60 atoms): 20 s on one H100.", "DD-RSH-CAM band edges of the host in our DFT code (10 atoms): 46 s on 16 vCPUs (AMD EPYC).", "DD-RSH-CAM relaxation of the host's own cell in our DFT code (10 atoms): 126 s on 8 vCPUs (AMD EPYC).", "DD-RSH-CAM band edges of the host in our DFT code (10 atoms): 94 s on 8 vCPUs (AMD EPYC).", "DD-RSH-CAM relaxation, with a search for lower states, in our DFT code, 4 runs (60 atoms): 691 to 1,471 s each on 8 vCPUs (AMD EPYC, Intel Xeon).", "HSE06 single point of a reference in our DFT code, 2 runs (1 atoms): 11 to 18 s each on 8 vCPUs (AMD EPYC).", "r²SCAN single point, with a search for lower states, in our DFT code, 3 runs (60 atoms): 34 to 57 s each on 8 vCPUs (AMD EPYC, Intel Xeon).", "r²SCAN single point of a reference in our DFT code, 2 runs (1 atoms): 3 to 4 s each on 8 vCPUs (AMD EPYC)."]}